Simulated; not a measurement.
{"formula": "MgV2O2F6", "space_group": "P1", "property": "magnetic ground state among collinear orders", "method": {"name": "r²SCAN+U (U = 1 eV on V)", "program": "dft", "known_error": "On oxides and halides with a U in our tests, it told rightly whether a magnet has a net moment or is an antiferromagnet in 158 of 184, missed measured ordered moments by 0.3 μB on average, and gave an order to 10 of 11 that really have none. Its competing phases and elements may have used one too. Put on one zero, their energies agreed within 0.13 meV per atom in nine of ten, but about one magnetic run in fifty ended in another state."}, "notes": ["The moments are spins alone, and a site's is that within a sphere whose radius is about 0.4 of its atom's shortest bond.", "A label such as V1 counts that element's sites, in the structure's order.", "In our tests on five chlorides and bromides, the gap in r²SCAN with a U was up to 1.5 eV too narrow. We have tested no fluoride, whose gap may be several eV too narrow.", "A U can give moments to a compound with one d electron that really has none, as it does the metal SrVO₃, and VO₂, whose ions really pair."], "caution": "Some of these results are doubtful; see the notes after them.", "values": {"magnetic_order": "ferromagnetic", "kind_of_order_is_decided_in_this_method": false, "net_moment_μB_per_formula_unit": 2.0, "magnetisation_T": 0.16, "site_moments_μB": {"V1": 0.77, "V2": 0.76, "O1": -0.14, "O2": -0.13}, "list_of_orders": [{"order": "parallel spins", "energy_meV_per_magnetic_atom": 0}, {"order": "spins opposed in none of the V1–V2 pairs at 3.53 Å, none at 3.55 Å, none at 3.83 Å and all at 5.86 Å", "energy_meV_per_magnetic_atom": 0.0}, {"order": "spins opposed in none of the V1–V2 pairs at 3.53 Å, none at 3.55 Å, all at 3.83 Å and none at 5.86 Å", "energy_meV_per_magnetic_atom": 0.7}, {"order": "spins opposed in none of the V1–V2 pairs at 3.53 Å, none at 3.55 Å, all at 3.83 Å and all at 5.86 Å", "energy_meV_per_magnetic_atom": 0.7}, {"order": "spins opposed in all of the V1–V2 pairs at 3.53 Å, all at 3.55 Å, all at 3.83 Å and all at 5.86 Å", "energy_meV_per_magnetic_atom": 45}]}, "structure": {"cell": {"a": 5.279, "b": 5.279, "c": 5.955, "alpha": 90.31, "beta": 64.75, "gamma": 88.13}, "sites": [["Mg", "1a", 0, 0, 0], ["V", "1a", 0.4322, 0.2797, 0.5536], ["V", "1a", 0.9186, 0.7265, 0.5587], ["O", "1a", 0.2083, 0.4686, 0.5047], ["O", "1a", 0.6855, 0.539, 0.5432], ["F", "1a", 0.1111, 0.8315, 0.2264], ["F", "1a", 0.218, 0.9677, 0.6163], ["F", "1a", 0.2441, 0.2865, 0.9076], ["F", "1a", 0.6629, 0.1695, 0.2228], ["F", "1a", 0.7104, 0.0454, 0.6263], ["F", "1a", 0.826, 0.7271, 0.9045]], "relaxed_in": "r²SCAN+U (U = 1 eV on V)", "starting_structure": "a calculated one from the Materials Project"}, "ground_state": {"method": "r²SCAN+U", "program": "dft", "energy_above_hull_meV_per_atom": 63}, "notes_on_the_results": {"notes": ["By their coarse meshes of k-points, the list's energies can be several meV off.", "The magnetic order is undecided, since the lowest states are too close to rank with confidence. One of them has opposed spins and no net moment, and the values are for another. The pairs that O or F bridges at over 140° are V–O–V at 3.53 Å (161°) and 3.55 Å (171°); and V–F–V at 3.83 Å (147°).", "This is the lowest state found from 18 collinear starts. The list's distances and energies, per V, are from rougher runs with fewer k-points, on the structure relaxed from parallel spins. With the full k-points, and relaxed only where that promised a gain, the best other state lies within 0.1 meV per V of it. In the rougher runs, an opposed order at +0.7 meV per V has a gap in r²SCAN+U that is 0.06 eV wider than parallel spins'. The list leaves out further states, from +11.6 up.", "The electrons with a U may settle in several states, and this is the lowest that a search found in this cell."]}}